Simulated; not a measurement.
{"formula": "C8H5ClN2O2", "space_group": "P2_1/c", "property": "electric field gradients and quadrupole couplings", "method": {"name": "r²SCAN+rVV10", "program": "dft", "known_error": "In our tests on 74 crystals, 83 quadrupole couplings of various elements lay typically 10% from the measured ones, and within 25% four times in five, though small ones can be far off."}, "notes": ["The gradients are for atoms at rest. Vzz is the tensor's principal value of largest size. A coupling is the size of eQVzz/h, for the isotope's tabulated quadrupole moment Q (Stone, IAEA, INDC(NDS)-0833, 2021). A site's number counts its element's sites in the structure's order.", "Our tests had no ²H, and no ¹⁴N in a molecule. Where water or a CH₃, NH₃ or NH₄ group turns, a measured coupling is an average, and can be far smaller.", "The remaining notes are on the crystal's structure and ground state.", "In a crystal of molecules, the gap in r²SCAN+rVV10 was typically 35 to 45% narrower than by G₀W₀ in our tests."], "caution": "Some of these results are doubtful; see the notes after them.", "structure": {"cell": {"a": 7.189, "b": 7.433, "c": 14.144, "beta": 93.24}, "sites": [["C", "4e", 0.0884, 0.2131, 0.4288], ["C", "4e", 0.1448, 0.1042, 0.8984], ["C", "4e", 0.2252, 0.1423, 0.0556], ["C", "4e", 0.2297, 0.0158, 0.9814], ["C", "4e", 0.2954, 0.1042, 0.1462], ["C", "4e", 0.305, 0.6542, 0.4979], ["C", "4e", 0.3703, 0.5668, 0.6627], ["C", "4e", 0.3742, 0.6914, 0.5897], ["H", "4e", 0.0906, 0.6326, 0.2281], ["H", "4e", 0.1024, 0.0932, 0.5631], ["H", "4e", 0.2875, 0.2004, 0.2034], ["H", "4e", 0.3085, 0.7535, 0.4422], ["H", "4e", 0.4246, 0.6039, 0.7328], ["O", "4e", 0.0058, 0.0955, 0.3805], ["O", "4e", 0.1447, 0.616, 0.294], ["N", "4e", 0.1019, 0.0564, 0.8123], ["N", "4e", 0.1396, 0.1998, 0.5221], ["Cl", "4e", 0.4696, 0.5974, 0.1145]], "relaxed_in": "r²SCAN+rVV10", "starting_structure": "a measured one from the Crystallography Open Database"}, "values": {"sites": {"C1": {"Vzz_1e21_V_per_m2": 3.2, "asymmetry": 0.5}, "C2": {"Vzz_1e21_V_per_m2": 1.16, "asymmetry": 0.26}, "C3": {"Vzz_1e21_V_per_m2": -2.91, "asymmetry": 0.15}, "C4": {"Vzz_1e21_V_per_m2": 1.58, "asymmetry": 0.62}, "C5": {"Vzz_1e21_V_per_m2": 2.2, "asymmetry": 0.16}, "C6": {"Vzz_1e21_V_per_m2": 2.56, "asymmetry": 0.21}, "C7": {"Vzz_1e21_V_per_m2": 2.68, "asymmetry": 0.19}, "C8": {"Vzz_1e21_V_per_m2": 3.29, "asymmetry": 0.97}, "H1": {"Vzz_1e21_V_per_m2": 2.74, "asymmetry": 0.19, "isotope": "2H", "quadrupole_coupling_size_MHz": 0.189, "highest_NQR_line_MHz": 0.151}, "H2": {"Vzz_1e21_V_per_m2": 2.84, "asymmetry": 0.19, "isotope": "2H", "quadrupole_coupling_size_MHz": 0.196, "highest_NQR_line_MHz": 0.157}, "H3": {"Vzz_1e21_V_per_m2": 2.85, "asymmetry": 0.07, "isotope": "2H", "quadrupole_coupling_size_MHz": 0.197, "highest_NQR_line_MHz": 0.151}, "H4": {"Vzz_1e21_V_per_m2": 2.9, "asymmetry": 0.05, "isotope": "2H", "quadrupole_coupling_size_MHz": 0.2, "highest_NQR_line_MHz": 0.153}, "H5": {"Vzz_1e21_V_per_m2": 2.92, "asymmetry": 0.07, "isotope": "2H", "quadrupole_coupling_size_MHz": 0.202, "highest_NQR_line_MHz": 0.155}, "O1": {"Vzz_1e21_V_per_m2": -12.0, "asymmetry": 0.7, "isotope": "17O", "quadrupole_coupling_size_MHz": 7.45, "highest_NQR_line_MHz": 2.07}, "O2": {"Vzz_1e21_V_per_m2": 18.7, "asymmetry": 0.37, "isotope": "17O", "quadrupole_coupling_size_MHz": 11.6, "highest_NQR_line_MHz": 3.39}, "N1": {"Vzz_1e21_V_per_m2": -12.5, "asymmetry": 0.22, "isotope": "14N", "quadrupole_coupling_size_MHz": 6.2, "highest_NQR_line_MHz": 4.99}, "N2": {"Vzz_1e21_V_per_m2": -6.3, "asymmetry": 0.37, "isotope": "14N", "quadrupole_coupling_size_MHz": 3.11, "highest_NQR_line_MHz": 2.62}, "Cl": {"Vzz_1e21_V_per_m2": 35.2, "asymmetry": 0.13, "Vzz_axis": "towards a neighbouring C", "isotope": "35Cl", "quadrupole_coupling_size_MHz": 69.5, "highest_NQR_line_MHz": 34.8}}}, "ground_state": {"method": "r²SCAN+rVV10", "program": "dft", "energy_above_hull_meV_per_atom": 342, "magnetic_order": "none"}, "notes_on_the_results": {"notes": ["Among the atoms of Cl, Vzz lies along 2 different directions.", "By Löwdin's projections, Cl's p orbital along the axis of Vzz holds 1.28 electrons, and the two across it 1.94 each on average. These counts move charge from anions to cations, so they compare only between sites with like neighbours, and to about 0.03 electron. In our tests such counts followed large changes of a gradient, but not always those of about 10%.", "Where the asymmetry is near 1, Vzz's sign and axis say little.", "The remaining notes are on the crystal's structure and ground state.", "Its volume ends 5% smaller than in the measured structure from which it began. The calculation leaves out thermal and zero-point expansion."]}, "run_times": {"this_property": ["r²SCAN+rVV10 single point with electric field gradients (72 atoms, 48 k-points): 38 s on 16 vCPUs (Intel Xeon).", "r²SCAN+rVV10 single point (72 atoms, 48 k-points): 46 s on 16 vCPUs (Intel Xeon).", "Together these used 22 vCPU-minutes."]}}